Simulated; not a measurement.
{"formula": "CaPd5Ge2", "space_group": "Immm", "property": "plasma frequency and Fermi velocity", "method": {"name": "r²SCAN", "program": "The DFT code and BoltzTraP2 26.3.1", "known_error": "In our tests on 28 metals, its plasma frequencies missed the measured ones by 13% in the median and were mostly too high, most of all in the magnets Fe and FeSn, at 1.7 and 2.6 times the measured."}, "notes": ["BoltzTraP2 interpolated the bands from 1976 irreducible k-points. The sums over the Fermi surface are at 300 K, without spin–orbit coupling. The plasma frequency is Drude's, unscreened. All electrons are taken to have one mean free path λ, which isn't calculated. Correlations that make electrons heavier are left out."], "values": {"plasma_frequency_eV": 4.27, "rms_fermi_velocity_1e5_m_per_s": 5.57, "resistivity_times_mean_free_path_1e-16_ohm_m2": 16.1, "lowest_plasma_frequency_eV": 3.09, "highest_plasma_frequency_eV": 5.75, "resistivity_times_mean_free_path_along_best_axis_1e-16_ohm_m2": 9.2, "resistivity_times_mean_free_path_along_worst_axis_1e-16_ohm_m2": 29.4}, "structure": {"cell": {"a": 3.887, "b": 7.158, "c": 9.944}, "sites": [["Ca", "2a", 0, 0, 0], ["Pd", "2d", 0.5, 0, 0.5], ["Pd", "8l", 0, 0.196, 0.3527], ["Ge", "4j", 0.5, 0, 0.2544]], "relaxed_in": "r²SCAN", "starting_structure": "a calculated one from the Alexandria database"}, "ground_state": {"method": "r²SCAN", "program": "dft", "energy_above_hull_meV_per_atom": 28, "magnetic_order": "none"}, "notes_on_the_results": {"notes": ["The plasma frequency is 5.75 eV along b, 3.46 along c and 3.09 along a, with a root mean square of 4.27. On their own k-mesh, these sums have 0.39 states per eV and atom at the Fermi level.", "The resistivity times λ is 9.20 × 10⁻¹⁶ Ω m² along b, 22.8 along c and 29.4 along a, with a harmonic mean of 16.1."]}, "run_times": {"this_property": ["r²SCAN single point with band energies (8 atoms, 320 k-points, bands at 98 k-points): 16 s on 4 vCPUs (AMD EPYC).", "r²SCAN single point with band energies, 7 runs (8 atoms, 320 k-points): from 10 s (bands at 268 k-points) to 27 s (bands at 988 k-points) on 16 vCPUs (AMD EPYC), summing to 2.0 min.", "BoltzTraP2, band interpolation and Boltzmann transport, 4 runs (8 atoms, 4 bands): from 10 s (268 irreducible k-points) to 41 s (1,976 irreducible k-points) on 4 vCPUs (AMD EPYC), summing to 75 s.", "Together these used 38 vCPU-minutes."]}}